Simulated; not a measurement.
{"formula": "NaEuVO4", "space_group": "Cmcm", "property": "magnetic ground state among collinear orders", "method": {"name": "r²SCAN", "program": "dft", "known_error": "On compounds whose moments are Eu's in our tests, it told rightly whether a magnet has a net moment or is an antiferromagnet in 40 of 65, gave a net moment to 25 of the 51 antiferromagnets, and gave moments to all 6 that have no magnetic order. Its competing phases and elements may have used any of our builds. Put on one zero, their energies agreed within 0.13 meV per atom in nine of ten, but about one magnetic run in fifty ended in another state."}, "notes": ["The moments are spins alone, and a site's is that within a sphere whose radius is about 0.4 of its atom's shortest bond.", "A label such as O2 counts that element's sites, in the structure's order.", "The polarisation is averaged over about 0.1 eV.", "r²SCAN can make the volume of a compound of divalent Eu 5% too small.", "r²SCAN can choose the wrong magnetic order in a metal."], "caution": "Some of these results are doubtful; see the notes after them.", "structure": {"cell": {"a": 6.019, "b": 9.441, "c": 7.297}, "sites": [["Na", "4c", 0, 0.3242, 0.25], ["Eu", "4a", 0, 0, 0], ["V", "4c", 0, 0.6452, 0.25], ["O", "8f", 0, 0.2517, 0.5581], ["O", "8g", 0.2352, 0.5348, 0.25]], "relaxed_in": "r²SCAN", "starting_structure": "a calculated one from the Open Quantum Materials Database"}, "values": {"magnetic_order": "ferromagnetic", "kind_of_order_is_decided_in_this_method": true, "net_moment_μB_per_formula_unit": 7.0, "magnetisation_T": 0.79, "site_moments_μB": {"Eu": 6.54, "V": 0.21, "O2": -0.03}, "spin_polarisation_at_fermi_level_percent": 100, "whole_band_gap_of_the_insulating_spin_eV": 4.24, "list_of_orders": [{"order": "parallel spins", "energy_meV_per_magnetic_atom": 0}, {"order": "spins opposed in none of the Eu–Eu pairs at 3.65 Å and half at 5.60 Å", "energy_meV_per_magnetic_atom": 16.8}, {"order": "spins opposed in none of the Eu–Eu pairs at 3.65 Å and all at 5.60 Å", "energy_meV_per_magnetic_atom": 18.1}, {"order": "spins opposed in half of the Eu–Eu pairs at 3.65 Å and all at 5.60 Å", "energy_meV_per_magnetic_atom": 21}, {"order": "spins opposed in all of the Eu–Eu pairs at 3.65 Å and all at 5.60 Å", "energy_meV_per_magnetic_atom": 24}]}, "ground_state": {"method": "r²SCAN", "program": "dft", "energy_above_hull_meV_per_atom": 18}, "notes_on_the_results": {"notes": ["By their coarse meshes of k-points, the list's energies can be several meV off.", "This is the lowest state found from 11 collinear starts. The list's distances and energies, per Eu, are from rougher runs with fewer k-points, on the structure relaxed from parallel spins. With the full k-points, and relaxed only where that promised a gain, the best other state lies 16.6 meV per Eu higher. The list leaves out further states, from +25 up.", "It is a half-metal, with its gap in the minority spin. r²SCAN puts europium's filled 4f states too high, which often closes a gap, and then makes its magnetic order and spin polarisation unreliable. In that functional the crystal's electrons nearly fill whole bands, so the real one may well be a semiconductor."]}}